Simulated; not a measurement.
{"formula": "MgBe2N2", "space_group": "P-3m1", "property": "relaxed structure and formation energy", "method": {"name": "r²SCAN", "program": "dft", "known_error": "On compounds other than oxides and halides in our tests, it missed measured formation enthalpies by 0.06 eV per atom and volumes by 1.6% on average. Its competing phases and elements may have used any of our builds. Put on one zero, their energies agreed within 0.13 meV per atom in nine of ten, but about one magnetic run in fifty ended in another state."}, "notes": ["A learned potential took the relaxation's first steps, and DFT finished it. No distortion of lower symmetry was looked for, except any that an order of spins or orbitals brings, so the crystal may be unstable against one.", "The hull is built from a list of measured and predicted phases of these elements, in the same method. Most of those were relaxed by a learned potential and then loosely by DFT, which in a few left the potential's cell as it was.", "The formation energy is relative to hcp Mg, hcp Be and N₂ molecules.", "Our list of phases has no other structure of this formula, so none was compared.", "The gap in r²SCAN is typically 20 to 30% too narrow, by our tests."], "values": {"formation_energy_eV_per_atom": -1.213, "energy_above_hull_meV_per_atom": 0, "cohesive_energy_eV_per_atom": 4.99, "band_gap_eV": 4.78, "gap_is_direct": false, "least_direct_gap_eV": 5.84, "density_g_per_cm3": 3.09, "volume_Å3_per_atom": 7.57, "magnetic_order": "none", "dimensions_of_bonding": 3, "is_polar": false, "nearest_neighbours_Å": {"Be–N": 1.76, "Mg–N": 2.2}, "neighbours": {"Mg": "6 N at 2.20 Å [MgN₆ octahedron, angles 84 to 96°]", "Be": "4 N (3 at 1.76 and 1 at 1.77 Å) [BeN₄ tetrahedron, angles 106 to 113°]", "N": "4 Be (3 at 1.76 and 1 at 1.77 Å) and 3 Mg at 2.20 Å"}, "shortest_distances_of_other_pairs_Å": {"Be–Be": 2.13, "Mg–Be": 2.53, "Mg–Mg": 2.94}, "lowest_mixture_of_other_formulas": [{"formula": "Be3N2", "space_group": "Ia-3", "share_of_atoms": 0.667, "formation_energy_eV_per_atom": -1.219, "structure_is_from": "the Materials Project"}, {"formula": "Mg3N2", "space_group": "Ia-3", "share_of_atoms": 0.333, "formation_energy_eV_per_atom": -0.922, "structure_is_from": "the Materials Project"}], "energy_above_that_mixture_meV_per_atom": -93}, "measured": ["Measured at an unlisted temperature: a = 2.955 Å and c = 5.088 Å (Angew. Chem. Int. ed. 43, 1088, 2004; COD 1535035). The relaxed volume is 1.6% smaller. In the measured cell, the relaxed fractional coordinates put every atom within 0.03 Å of its measured place.", "Measured: volume 7.70 Å³/atom (diffraction)."], "structure": {"cell": {"a": 2.939, "c": 5.06}, "sites": [["Mg", "1a", 0, 0, 0], ["Be", "2d", "1/3", "2/3", 0.3721], ["N", "2d", "1/3", "2/3", 0.7226]], "relaxed_in": "r²SCAN", "before_relaxation": {"source": "a measured one from the Crystallography Open Database", "space_group": "P-3m1", "cell": {"a": 2.955, "c": 5.088}, "sites": [["Mg", "1a", 0, 0, 0], ["Be", "2d", "1/3", "2/3", 0.378], ["N", "2d", "1/3", "2/3", 0.7241]]}}, "notes_on_the_results": {"notes": ["Through its 6 N, Mg shares edges with 6 Mg and 6 Be, and corners with 12 Be. Through its 4 N, Be shares edges with 3 Mg and 3 Be, and corners with 6 Mg and 6 Be (Be–N–Be 113°).", "The relaxed crystal is itself among the listed phases, one from the Materials Project, and the Materials Project or the COD lists a sample in its space group.", "No moments survive from a start with parallel spins.", "The band gap is indirect, from Γ to a point near k = (0, 0.49, 0.44). The least direct gap lies at Γ. Here k is in the reciprocal axes of the conventional cell."]}, "run_times": {"relaxation_and_ground_state": ["r²SCAN single point, 2 runs (5 atoms): 4 s (1,352 k-points) and 11 s (320 k-points, spin-polarised) on 4 vCPUs (Intel Xeon).", "r²SCAN relaxation (5 atoms, 320 k-points, 6 steps): 11 s on 4 vCPUs (Intel Xeon).", "r²SCAN single point with band energies, 3 runs (5 atoms, 320 k-points): from 3 s (bands at 12 k-points) to 7 s (bands at 9 k-points) on 4 vCPUs (Intel Xeon), summing to 14 s.", "Together these used 2.7 vCPU-minutes."]}}